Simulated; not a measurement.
{"formula": "BaNiSn2Ge", "space_group": "I4mm", "property": "surface energy and work function", "of": {"face": "(1 0 1)", "terminations": ["half a plane of Ba, with Sn at 1.06 Å and Ni at 1.52 Å beneath it as cut", "half a plane of Ba, with Sn at 1.09 Å and Ge at 1.84 Å beneath it as cut"]}, "method": {"name": "r²SCAN on a slab", "program": "dft", "known_error": "In our r²SCAN tests, work functions were 0.2 eV too low on average and up to 0.7 (37 faces of 16 crystals), and five elements' mean surface energies within 21% of measurement; compounds' are untested."}, "notes": ["The slab has no spin, so any moment that Ni would take up at the face is left out.", "The surface stress is rough: in our test on one face of a metal, it went from 0.8 to 1.9 N/m with the mesh and the thickness.", "The cut leaves half of one plane on each side, and a face that ends in a whole plane can have very different values.", "The cut breaks 14.5 Ba–Sn (3.54 to 3.59 Å), 7.3 Ba–Ge (3.42 Å), 7.3 Ba–Ni (3.68 Å), 7.3 Sn–Sn (3.32 Å), 3.6 Ni–Sn (2.61 Å) and 3.6 Sn–Ge (3.00 Å) bonds per nm², for the two new faces together.", "The slab's two sides differ, so its energy and stress are their means, and any pair of numbers is in the order of the terminations.", "The slab is bare and stoichiometric. A learned potential (PET-OMat) chose its cut and starting positions, from which r²SCAN relaxed it, with its middle held. A reconstruction may have been missed, and no other thickness was tried.", "The values leave out spin–orbit coupling."], "structure": {"cell": {"a": 4.701, "c": 10.723}, "sites": [["Ba", "2a", 0, 0, 0], ["Ni", "2a", 0, 0, 0.3521], ["Sn", "4b", 0, 0.5, 0.2469], ["Ge", "2a", 0, 0, 0.5737]], "relaxed_in": "r²SCAN", "starting_structure": "a calculated one from the Open Quantum Materials Database", "slab": {"atoms": 40, "thickness_A": 17.2, "surface_cell": {"a": 6.31, "b": 9.17, "gamma": 107.8}}}, "values": {"mean_surface_energy_J_per_m2": 0.75, "work_function_eV": [2.69, 2.64], "mean_tensile_surface_stress_averaged_over_directions_N_per_m": 1.7, "outer_atoms_move_out_from_slab_middle_A": [{"Ba": -0.1}, {"Ba": -0.14}]}, "ground_state": {"method": "r²SCAN", "program": "dft", "energy_above_hull_meV_per_atom": 48, "magnetic_order": "none"}, "notes_on_the_results": {"notes": ["Another cut of this face gives 0.81 J/m², as the mean of its two sides."]}, "run_times": {"this_property": ["The learned potential PET-OMat, first guess at the structure, which DFT may not use (5 atoms): 9 s on 4 vCPUs (AMD EPYC).", "The learned potential PET-OMat, screening and relaxations of candidate slabs, 3 runs (at most 112 atoms): from 39 s (1 face) to 2.4 min (12 faces) on 16 vCPUs (AMD EPYC), summing to 3.7 min.", "r²SCAN relaxation in a fixed cell, 5 runs (cell with vacuum): from 29 s (15 atoms, 64 k-points, 4 steps) to 2.4 min (40 atoms, 24 k-points, 5 steps) on 16 vCPUs (Intel Xeon), summing to 7.5 min.", "r²SCAN single point, 6 runs: from 46 s (10 atoms, 1,053 k-points) to 2.2 min (40 atoms, 54 k-points, cell with vacuum) on 16 vCPUs (Intel Xeon), summing to 9.5 min.", "r²SCAN single point, 4 runs: from 97 s (5 atoms, 1,872 k-points) to 3.0 min (5 atoms, 1,863 k-points) on 4 vCPUs (Intel Xeon), summing to 8.2 min.", "Together these used 6.1 vCPU-hours.", "These runs were for 5 cuts of its faces together."]}}